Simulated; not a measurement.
{"formula": "YFe6Ge6", "space_group": "Immm", "property": "relaxed structure and formation energy", "method": {"name": "r²SCAN", "program": "dft", "known_error": "On magnetic metals in our tests, it missed measured formation enthalpies by 0.08 eV per atom and volumes by 2% on average. Its competing phases and elements may have used any of our builds. Put on one zero, their energies agreed within 0.13 meV per atom in nine of ten, but about one magnetic run in fifty ended in another state."}, "notes": ["A learned potential took the relaxation's first steps, and DFT finished it. No distortion of lower symmetry was looked for, except any that an order of spins or orbitals brings, so the crystal may be unstable against one.", "The hull is built from a list of measured and predicted phases of these elements, in the same method. Most of those were relaxed by a learned potential and then loosely by DFT, which in a few left the potential's cell as it was.", "In our tests the cohesive energies of 22 transition metals missed by 0.4 eV per atom on average, and a compound carries its elements' errors in proportion.", "The states at the Fermi level are averaged over about 0.1 eV.", "A label such as Fe1 counts that element's sites, in the structure's order.", "The formation energy is relative to hcp Y (ferromagnetic in r²SCAN, unlike the real metal; the moments lower that metal by about 40 meV per Y atom), ferromagnetic bcc Fe and diamond Ge.", "r²SCAN puts the magnetic metals Cr, Fe and Co too low in energy beside many of their compounds, so one that has been made can seem unstable, most of all where that element is among its competing phases. In our tests, the formation energies of CoSb, Co₂P, Zr₂Co, HfCo₂, FeGe, FeSi and Cr₃Si lay about 0.1 to 0.2 eV per atom above measured ones, but those of Pt's alloys with Cr or Fe (CrPt₃, FePt, FePt₃ and Fe₃Pt) lay about as far below.", "r²SCAN can give a metal moments that are too large, or that the real one lacks, and can choose the wrong order."], "values": {"formation_energy_eV_per_atom": -0.21, "energy_above_hull_meV_per_atom": 4, "cohesive_energy_eV_per_atom": 4.47, "band_gap_eV": 0.0, "states_at_fermi_level_per_eV_per_atom": 0.37, "unenhanced_sommerfeld_coefficient_mJ_per_K2_per_mol_of_atoms": 0.88, "density_g_per_cm3": 7.7, "volume_Å3_per_atom": 14.26, "magnetic_order": "antiferromagnetic", "kind_of_order_is_decided_in_this_method": true, "net_moment_μB_per_formula_unit": 0.0, "dimensions_of_bonding": 3, "is_polar": false, "nearest_neighbours_Å": {"Fe–Ge": 2.49, "Ge–Ge": 2.5, "Y–Ge": 2.84}, "neighbours": {"Y": "8 Ge (2 at 2.84, 4 at 2.96 and 2 at 2.97 Å) and 12 Fe (8 at 3.27 and 4 at 3.29 Å)", "Fe1": "6 Ge (2 at 2.49, 2 at 2.54 and 2 at 2.68 Å), 4 Fe at 2.56 Å and 2 Y at 3.29 Å", "Fe2": "6 Ge (2 at 2.52, 2 at 2.53 and 2 at 2.68 Å), 4 Fe at 2.56 Å and 2 Y at 3.27 Å", "Ge1": "1 Ge at 2.50 Å, 6 Fe at 2.68 Å and 1 Y at 2.84 Å", "Ge2": "6 Fe (2 at 2.49 and 4 at 2.53 Å), 3 Ge (1 at 2.90 and 2 at 2.97 Å) and 1 Y at 2.97 Å", "Ge3": "6 Fe (4 at 2.52 and 2 at 2.54 Å), 2 Y at 2.96 Å and 3 Ge at 2.97 Å"}, "lowest_mixture_of_other_formulas": [{"formula": "Fe3Ge", "space_group": "Pm-3m", "share_of_atoms": 0.41, "formation_energy_eV_per_atom": -0.075, "structure_is_from": "the Materials Project"}, {"formula": "YFe2Ge2", "space_group": "I4/mmm", "share_of_atoms": 0.385, "formation_energy_eV_per_atom": -0.473, "structure_is_from": "the Materials Project"}, {"formula": "Ge", "share_of_atoms": 0.205}], "energy_above_that_mixture_meV_per_atom": 4}, "structure": {"cell": {"a": 5.127, "b": 8.172, "c": 8.85}, "sites": [["Y", "2a", 0, 0, 0], ["Fe", "4h", 0, 0.2481, 0.5], ["Fe", "8k", 0.25, 0.25, 0.25], ["Ge", "4g", 0, 0.347, 0], ["Ge", "4i", 0, 0, 0.336], ["Ge", "4j", 0.5, 0, 0.1676]], "relaxed_in": "r²SCAN", "before_relaxation": {"source": "a calculated one from the Alexandria database", "space_group": "Immm", "cell": {"a": 5.122, "b": 8.157, "c": 8.849}, "sites": [["Y", "2a", 0, 0, 0], ["Fe", "4h", 0, 0.2486, 0.5], ["Fe", "8k", 0.25, 0.25, 0.25], ["Ge", "4g", 0, 0.3471, 0], ["Ge", "4i", 0, 0, 0.3372], ["Ge", "4j", 0.5, 0, 0.1697]]}}, "notes_on_the_results": {"notes": ["Another structure of this formula, one from the Materials Project in space group Cmcm, lies 1 meV per atom below the crystal, which counts as a tie, and has nearly the same volume."]}, "run_times": {"relaxation_and_ground_state": ["The learned potential PET-OMat, first guess at the structure, which DFT may not use (13 atoms): 12 s on 4 vCPUs (Intel Xeon).", "r²SCAN single point, 2 runs (13 atoms): 5 s (45 k-points, spin-polarised) and 9 s (256 k-points, light settings) on 4 vCPUs (AMD EPYC).", "r²SCAN single point, 20 runs (spin-polarised): from 12 s (13 atoms, 256 k-points, light settings) to 2.3 min (26 atoms, 128 k-points, light settings) on 16 vCPUs, summing to 13 min.", "r²SCAN relaxation, 4 runs (spin-polarised): from 25 s (13 atoms, 256 k-points, 6 steps) to 67 s (13 atoms, 256 k-points, 7 steps) on 16 vCPUs, summing to 2.6 min.", "r²SCAN single point with band energies (26 atoms, 250 k-points, bands at 142 k-points, spin-polarised): 2.7 min on 16 vCPUs (Intel Xeon).", "Together these used 4.9 vCPU-hours."]}}